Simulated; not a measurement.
{"fragment": "CH3CH2OH", "formula": "C2H6O", "covered_by": "dmbd*, 2 in the cell, or 1.3 a nm²", "abbreviations": {"dmbd": "2,3-dimethylbutadiene, C6H10"}, "face": "Ru(0001)", "about": "Part of a network of reactions for the thermal atomic layer deposition of Ru on itself. The slab was cut from the crystal at rev-vdW-DF2's lattice (a = 2.711, c = 4.276 Å), and is 6.4 Å thick, with its lowest 50% of atoms held. In rev-vdW-DF2's tests of this slab with Cl, CO and an adatom, a finer k-mesh than the energies' moved an energy of adsorption by up to 0.01 eV (0.5%), a wider cell (where the site was the same) by 0.01 eV (0.6%), and more held layers by 0.07 eV (3.3%), where the percentages are of those energies' mean size.", "method": "Plane-wave PAW DFT in our DFT code. rev-vdW-DF2 made the structures and vibrations, from starts that learned potentials proposed, and r²SCAN+rVV10, optB88-vdW and RPBE are single points on those structures. optB88-vdW is close kin to rev-vdW-DF2, so their agreement shows little. RPBE has no dispersion, so it binds large fragments too weakly, to the slab and to each other. A star marks what is adsorbed. Energies are electronic, with no zero-point energy unless they say so. PET-MAD ran with D3 dispersion. The slab is Ru100, with its lowest 50 atoms held, in a cell of 1.59 nm² by 25 Å, with a dipole correction. Its k-mesh is 2×2 shifted for structures and 3×3 shifted for energies, which are extrapolated from a Gaussian smearing of 0.2 eV. Each energy had a search for lower electronic states. rev-vdW-DF2's also tested for a magnet, and the other methods have spin only where it found one. In a bond or a structure the slab's atoms are marked (s) and the layer's (l), and z is from the slab's highest atom under the layer alone. Atoms count as bonded within 1.22 times the sum of their covalent radii plus 0.1 Å, and hollows of different stacking aren't told apart. Wavenumbers are with the slab held still, so by the reduced mass the stretch of a bond to one of its atoms is too low, by up to about half where that atom is much the lighter. The layer is held still too, so the stretch of a heavy atom's bond to one of its light atoms can be several times too low. The layer's copies are spectators, and whatever the equation names is added to them. Every structure has that same count, which stay whole on the slab but are arranged anew, and its energy is taken against the layer alone, as its own search arranged it, which needn't be the lowest way. What is added can squeeze the spectators into the rest of a small cell, which can cost more than on a wide face at this coverage. Only a metal atom that is added, bare or in a complex, may bond to spectators, and not if one of its ligands is their like. Any other bond to one counts as another species, and so as another step. Whether such a layer would form, or last at a process's temperature, isn't tested here.", "the_layer_alone_in_rev-vdW-DF2": {"copies_by_their_bonds": {"C to 1 Ru (×2); C to 2 Ru; C to 3 Ru; H to 1 Ru (×2)": 1, "C to 1 Ru (×3); C to 3 Ru": 1}}, "known_errors": ["Against 9 binding energies of H, O and small molecules on Ru, Rh and Ir, derived from measurements, the mean absolute error was 0.33 eV (29% of the mean size) in rev-vdW-DF2, 0.49 (43%) in r²SCAN+rVV10, 0.33 (29%) in optB88-vdW and 0.29 (25%) in RPBE. In rev-vdW-DF2, all of them were too strong. RPBE's error is mostly that of NH₃ and two alkanes, which it binds too weakly or not at all. In rev-vdW-DF2, 7 differences between them of over 0.2 eV (0.61 on average) were 25% off, and 100% had the right sign. So rev-vdW-DF2 missed our pass mark (0.2 eV and 25%, with differences under 50% off and 85% right in sign). Trends between faces are barely tested. No measured case had a halogen, a precursor or a large ligand, or was on Mo or a compound.", "That check is of clean faces. Among spectators only two values were checked, water's binding among O on Ru and CO's barrier to burning among O on Rh (with 0.44 of a layer, against the measured 0.5), and the mean absolute error was 0.18 eV (20% of the mean size) in rev-vdW-DF2, 0.33 (37%) in r²SCAN+rVV10, 0.18 (21%) in optB88-vdW and 0.27 (30%) in RPBE. These are too few for a pass.", "A lower arrangement may exist. A fragment that is no step's reactant has seldom had such a start.", "Of 161 random states and tops on covered faces, a search twice as long from another seed found one lower by over 0.1 eV for 29 (18%), by 1.12 eV at most, and only a higher one for 25. It found one for 1 of the 2 that had none.", "In 14 random cases with no spin in the narrower cells, VASP's r²SCAN+rVV10 gave the saddles' heights over their two ends within 0.008 eV of this program's on average (1.0% of their mean size), and 0.04 eV at worst."], "search": "The learned potential PET-MAD relaxed 73 starts, and then 32 changes to the lowest. Another learned potential relaxed the lowest again. DFT relaxed 4 of the proposed structures.", "reaction": "CH3CH2OH(g) → CH3CH2OH*", "its_energy_eV": {"covered": {"rev-vdW-DF2": -0.74, "r²SCAN+rVV10": -0.91, "optB88-vdW": -0.81, "RPBE": 0.12, "range": "1.03 eV, 160% of their mean size (0.17 eV without RPBE)", "signs": "differ, but only by RPBE's"}, "clean": {"rev-vdW-DF2": -0.83, "r²SCAN+rVV10": -1.02, "optB88-vdW": -0.88, "RPBE": -0.03}}, "rise_from_the_clean_face_eV": {"rev-vdW-DF2": 0.09, "r²SCAN+rVV10": 0.1, "optB88-vdW": 0.07, "RPBE": 0.14, "range": "0.07 eV, of values near zero (0.03 eV without RPBE)", "signs": "agree"}, "in_rev-vdW-DF2": {"bonded": "O to 1 Ru", "bonded_on_the_clean_face": "O to 1 Ru", "bonds_to_the_slab_Å": {"O8–Ru(s)": [2.34]}, "own_bonds_Å": {"C1–H2": 1.11, "C1–H3": 1.1, "C1–H4": 1.1, "C1–C5": 1.51, "C5–H6": 1.11, "C5–H7": 1.1, "C5–O8": 1.46, "O8–H9": 0.99}, "bader_charge_e": -0.03, "bader_charges_e": {"C1": 0.02, "H2": -0.0, "H3": 0.01, "H4": -0.0, "C5": 0.44, "H6": 0.02, "H7": 0.01, "O8": -1.06, "H9": 0.53}, "work_function_eV": {"the_layer_alone": 4.05, "with_it": 3.77}, "wavenumbers_cm-1": "45 63 96 117 157 201 278 403 535 779 838 998 1028 1120 1203 1246 1343 1376 1411 1423 1440 2848 2858 2945 2973 3014 3364", "to_the_nearest_spectators_Å": ["H9–H(l) 2.62", "O8–C(l) 3.40"], "structure_Å": "C1 0.00 0.00 3.37; H2 0.01 -0.60 2.44; H3 0.84 -0.34 3.99; H4 -0.94 -0.19 3.90; C5 0.16 1.47 3.06; H6 1.10 1.65 2.50; H7 0.17 2.08 3.98; O8 -0.97 1.90 2.24; H9 -0.90 2.88 2.11; Ru(s) -0.93 1.71 -0.09; H(l) -2.98 4.47 2.12; C(l) -3.67 -0.06 1.62"}, "notes": ["Some of the clean face's values are from a cell of another width."], "run_times": ["a search for a fragment's layers with the learned potential PET-MAD (212 atoms): 4,407 s on 16 vCPUs (AMD EPYC).", "anneals by molecular dynamics, and relaxations with a learned potential, and not DFT (132 atoms): 113 s on one shared H100.", "relaxations with a learned potential, and not DFT, 2 runs (132 to 141 atoms): 1 to 2 s each on one shared H100.", "rev-vdW-DF2 relaxation of a slab in our DFT code, 8 runs (132 to 141 atoms): 158 to 1,111 s each on 16 vCPUs (AMD EPYC, Intel Xeon).", "a run of our DFT code that needed more memory (132 atoms): 815 s on 16 vCPUs (AMD EPYC).", "rev-vdW-DF2 single point on a slab in our DFT code, with a search for lower electronic states (132 atoms): 463 s on 32 vCPUs (AMD EPYC).", "a search for a fragment's poses with the learned potential PET-MAD (109 atoms): 677 s on 16 vCPUs (AMD EPYC).", "a search for a fragment's poses among spectators with the learned potential PET-MAD (141 atoms): 581 s on 16 vCPUs (Intel Xeon).", "r²SCAN+rVV10 single point on a slab in our DFT code, with a search for lower electronic states, 2 runs (132 to 141 atoms): 349 to 426 s each on 16 vCPUs (AMD EPYC, Intel Xeon).", "optB88-vdW single point on a slab in our DFT code, with a search for lower electronic states, 2 runs (132 to 141 atoms): 102 to 243 s each on 16 vCPUs (AMD EPYC, Intel Xeon).", "RPBE single point on a slab in our DFT code, with a search for lower electronic states, 2 runs (132 to 141 atoms): 94 to 103 s each on 16 vCPUs (AMD EPYC).", "rev-vdW-DF2 single point on a slab in our DFT code, with a search for lower electronic states, 2 runs (132 to 141 atoms): 83 to 2,832 s each on 16 vCPUs (AMD EPYC, Intel Xeon).", "rev-vdW-DF2 force constants of an adsorbate by finite differences in our DFT code, 2 runs (141 atoms): 814 to 1,119 s each on 16 vCPUs (AMD EPYC)."]}